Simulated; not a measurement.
{"formula": "Ir4Zn5", "space_group": "I4/mmm", "property": "electric field gradients and quadrupole couplings", "method": {"name": "r²SCAN", "program": "dft", "known_error": "These runs use's own PAW data, which differ from the ground state's."}, "notes": ["The gradients are for atoms at rest. Vzz is the tensor's principal value of largest size. A coupling is the size of eQVzz/h, for the isotope's tabulated quadrupole moment Q (Stone, IAEA, INDC(NDS)-0833, 2021). A site's number counts its element's sites in the structure's order.", "Spin–orbit coupling is left out, which can move the gradients at and beside Ir. In our tests it moved some heavy elements' by next to nothing, and Bi's in Bi₂Se₃ by over half."], "caution": "Some of these results are doubtful; see the notes after them.", "values": {"sites": {"Ir": {"Vzz_1e21_V_per_m2": 6.76, "asymmetry": 0.24, "Vzz_axis": "at right angles to c (along its bonds to Ir and Zn)", "isotope": "191Ir", "quadrupole_coupling_size_MHz": 133, "highest_NQR_line_MHz": 67.3}, "Zn1": {"Vzz_1e21_V_per_m2": 7.17, "asymmetry": 0.0, "isotope": "67Zn", "quadrupole_coupling_size_MHz": 21.2, "highest_NQR_line_MHz": 6.35}, "Zn2": {"Vzz_1e21_V_per_m2": 3.69, "asymmetry": 0.69, "isotope": "67Zn", "quadrupole_coupling_size_MHz": 10.9, "highest_NQR_line_MHz": 3.03}}}, "structure": {"cell": {"a": 7.979, "c": 3.888}, "sites": [["Ir", "8i", 0.3304, 0, 0], ["Zn", "2a", 0, 0, 0], ["Zn", "8h", 0.3306, 0.3306, 0]], "relaxed_in": "r²SCAN", "starting_structure": "a calculated one from the Alexandria database"}, "ground_state": {"method": "r²SCAN", "program": "dft", "energy_above_hull_meV_per_atom": 96, "magnetic_order": "none"}, "notes_on_the_results": {"notes": ["By Löwdin's projections in the DFT code, Ir's d orbitals hold 8.34 electrons, and dxy + dx²−y² − (dxz + dyz)/2 − dz² is +0.06, with z along the axis of Vzz. These counts move charge from anions to cations, so they compare only between sites with like neighbours, and to about 0.03 electron. A positive imbalance makes Vzz more positive, but uneven p orbitals, which aren't counted, often outweigh it.", "The gradient at Ir is less sure than the known error says.", "At Zn1 and Zn2, a coarser mesh of k-points may change the gradient by up to a quarter, or by 0.04 × 10²¹ V/m² where it is small."]}, "run_times": {"this_property": ["r²SCAN single point with electric field gradients (9 atoms, 3,993 k-points): 65 s on 4 vCPUs (Intel Xeon).", "r²SCAN single point with electric field gradients on a coarser k-mesh as a check (9 atoms, 1,536 k-points): 54 s on 4 vCPUs (Intel Xeon).", "r²SCAN single point (9 atoms, 1,029 k-points): 43 s on 4 vCPUs (Intel Xeon).", "Together these used 11 vCPU-minutes."]}}